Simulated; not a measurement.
{"material": "amorphous As₂₈Ge₂₁Te₂₉Se₂₂", "nominal_atomic_percent": {"As": 28.0, "Ge": 21.0, "Se": 22.0, "Te": 29.0}, "how_its_cells_were_made": "A learned potential (a NEP) cooled 6 melts of about 100 atoms (starting temperature 1200 K) at 0.7 K/ps, under 0.3 GPa, and another, PET-MAD, annealed them. VASP, in r²SCAN+rVV10 without spin, then relaxed each glass's atoms and volume at 0 K. The melts were cooled under a load, which was chosen to bring six trial glasses near their measured densities. So fast a quench leaves more disorder than a real glass has, and the composition may really crystallise or unmix.", "cell": "Number 5 of 6. One cell's values scatter about the glass's.", "atoms_in_the_cell": {"As": 28, "Ge": 21, "Se": 22, "Te": 29}, "structure": {"method": "A learned potential's quench, last relaxed in r²SCAN+rVV10 by our DFT code.", "cubic_cell_side_angstrom": 14.508, "positions_angstrom": {"As": [[1.95, 1.4, 5.28], [3.68, 7.57, 2.65], [7.43, 10.4, 14.23], [7.39, 8.08, 2.67], [0.21, 8.71, 9.81], [4.61, 6.24, 4.5], [7.21, 1.71, 11.11], [0.49, 11.7, 13.77], [10.45, 11.81, 5.24], [2.76, 11.33, 2.51], [6.15, 5.67, 0.2], [13.13, 0.19, 0.73], [9.95, 13.9, 8.82], [7.86, 4.11, 11.31], [3.78, 1.64, 13.18], [7.05, 12.58, 11.41], [12.62, 7.01, 12.47], [9.92, 6.91, 10.0], [7.12, 1.3, 7.48], [13.22, 6.13, 0.13], [1.77, 7.76, 14.23], [13.43, 12.39, 8.33], [5.54, 7.97, 1.04], [6.72, 10.24, 3.61], [9.35, 2.43, 3.81], [14.39, 7.98, 1.26], [9.07, 0.01, 6.61], [1.67, 5.31, 11.29]], "Ge": [[4.59, 3.61, 2.2], [12.88, 11.25, 10.63], [6.08, 0.69, 3.73], [3.21, 6.74, 10.0], [14.42, 6.73, 8.22], [11.1, 12.01, 7.67], [13.44, 9.95, 0.13], [4.27, 9.7, 3.73], [13.81, 12.2, 3.04], [5.85, 13.67, 7.29], [1.55, 2.33, 12.15], [3.05, 7.21, 6.2], [14.38, 1.88, 13.98], [2.26, 0.3, 8.32], [11.96, 8.92, 7.05], [6.08, 13.57, 13.46], [12.82, 0.71, 10.97], [13.44, 3.39, 3.11], [7.91, 6.78, 8.49], [0.52, 7.45, 12.0], [6.38, 8.41, 11.13]], "Se": [[7.54, 12.16, 7.82], [6.79, 4.53, 2.28], [4.49, 1.25, 2.02], [6.39, 12.26, 0.95], [3.98, 5.84, 7.92], [6.51, 8.67, 8.81], [3.24, 4.29, 4.05], [0.71, 6.87, 5.94], [11.98, 0.86, 8.76], [2.57, 8.97, 9.46], [0.78, 11.12, 11.5], [3.06, 2.26, 7.28], [12.12, 6.59, 7.54], [11.9, 9.26, 12.96], [3.92, 4.71, 0.2], [12.11, 13.23, 12.01], [0.88, 10.52, 3.72], [0.99, 14.01, 6.49], [10.43, 9.88, 8.59], [3.7, 13.74, 13.19], [4.74, 6.84, 11.86], [12.12, 11.35, 1.57]], "Te": [[4.71, 13.38, 4.94], [12.37, 2.79, 12.53], [9.12, 11.72, 12.77], [8.48, 0.1, 2.89], [11.53, 2.06, 1.84], [4.59, 2.4, 10.85], [0.86, 3.46, 1.34], [10.55, 2.15, 6.07], [10.2, 4.3, 10.15], [3.58, 9.74, 6.24], [12.22, 5.6, 3.77], [7.28, 1.39, 13.7], [8.61, 7.62, 12.21], [9.23, 9.38, 1.3], [5.24, 10.67, 11.72], [0.94, 0.14, 10.71], [12.41, 13.53, 4.73], [14.27, 10.23, 7.14], [4.08, 13.09, 9.08], [8.44, 6.86, 5.94], [0.13, 4.43, 9.41], [11.44, 9.46, 4.56], [10.94, 6.13, 1.4], [2.65, 10.3, 14.45], [7.72, 9.62, 5.95], [6.57, 4.63, 9.1], [0.7, 14.26, 2.24], [6.61, 2.7, 5.35], [14.27, 2.9, 5.5]]}}, "density": {"method": "The volume that VASP's r²SCAN+rVV10 gave after the learned potential's quench.", "known_error": "It was about 4% under the measured density in 32 chalcogenide glasses and films.", "g_per_cm3": 4.93}, "thermal_conductivity": {"method": "Calculated by the harmonic theory of Allen and Feldman, in r²SCAN+rVV10 without spin, by our plane-wave PAW DFT code. That relaxed the cell's atoms again at its volume, to 0.003 eV/Å, and found its force constants by perturbation theory, at 300 eV and Γ. They were interpolated to 4×4×4 wavevectors, with the long-ranged forces of the Born charges. A mode's diffusivity sums its couplings to the others by the heat flux, and we gave that sum's delta function a Gaussian's standard deviation of 0.36 meV, which is four spacings of the lower half of the modes. The modes have Bose–Einstein statistics, and the structure is frozen at every temperature. Anharmonicity, the long free paths of sound waves, any electrons' heat and a film's interfaces are left out.", "known_error": "It usually reads low, and it failed its check on changes. For about 35 chalcogenide glasses and films at room temperature, it gave a median of about 0.75 of the measured value, and 0.6 to 1.15 for eight in ten. Most bulk selenides read about 0.7, as did Ge₂Sb₂Te₅, the best-measured film, while one laboratory's films and two Te-rich glasses mostly read high. It followed the changes among bulk Ge–Ga–Se glasses, but among like tellurides it did worse than assuming none. Other temperatures are unchecked, and many such glasses soften or crystallise below 600 K.", "at_300_k_w_per_m_k": 0.128, "along_x_y_and_z_at_300_k_w_per_m_k": [0.122, 0.126, 0.137], "by_temperature_w_per_m_k": {"100 K": 0.118, "150 K": 0.124, "200 K": 0.127, "250 K": 0.128, "300 K": 0.128, "400 K": 0.129, "500 K": 0.129, "600 K": 0.13}}, "dielectric_response": {"method": "Perturbation theory in r²SCAN+rVV10 by our DFT code, on one shifted k-point, with the ions' part from the harmonic modes at Γ. One soft mode can dominate that part in a cell.", "known_error": "These weren't checked against measurements, and defect levels in a quenched cell's gap can inflate them. In 99 chalcogenide cells the electronic constant was a median 6% above that of a method in VASP, and the static one 9%. In this cell, the program warned that the k-points may be too few for this response.", "electronic_dielectric_constant": 11.7, "static_dielectric_constant": 16.6, "mean_born_charges_e": {"As": 0.67, "Ge": 1.94, "Se": -1.56, "Te": -0.87}}, "run_times": ["r²SCAN+rVV10 relaxation, perturbation theory with a field and Allen–Feldman sums in our DFT code (100 atoms): 1,213 s on 16 vCPUs (AMD EPYC)."]}